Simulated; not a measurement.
{"formula": "C14H15NO5S", "space_group": "Cc", "property": "spin–orbit splittings at the band edges", "method": {"name": "r²SCAN with spin–orbit coupling", "program": "dft", "known_error": "In our tests on 11 semiconductors with no atom heavier than tellurium, r²SCAN's split-off energies were typically 5% under the measured ones (in Carrier and Wei, arXiv:cond-mat/0403409), while its gaps are usually too narrow, and its spin splittings have had only one test against measurement (Sakano et al., arXiv:1205.3005)."}, "notes": ["The bands, and so the gap, were made self-consistent with spin–orbit coupling, with no atom moved.", "Coordinates of k are in the reciprocal axes of the conventional cell.", "The remaining notes are on the crystal's structure and ground state.", "In a crystal of molecules, the gap in r²SCAN+rVV10 was typically 35 to 45% narrower than by G₀W₀ in our tests."], "structure": {"cell": {"a": 11.097, "b": 20.061, "c": 7.517, "beta": 130.14}, "sites": [["C", "4a", 0, 0.0102, 0], ["C", "4a", 0.0156, 0.2103, 0.3801], ["C", "4a", 0.0125, 0.4123, 0.804], ["C", "4a", 0.0542, 0.1097, 0.6199], ["C", "4a", 0.0524, 0.4699, 0.3515], ["C", "4a", 0.1289, 0.1568, 0.5542], ["C", "4a", 0.1613, 0.4004, 0.013], ["C", "4a", 0.2028, 0.4791, 0.5701], ["C", "4a", 0.2562, 0.3551, 0.6661], ["C", "4a", 0.2537, 0.455, 0.142], ["C", "4a", 0.3046, 0.4265, 0.7292], ["C", "4a", 0.3662, 0.315, 0.6483], ["C", "4a", 0.4472, 0.4422, 0.9404], ["C", "4a", 0.4569, 0.0235, 0.2188], ["H", "4a", 0.0084, 0.4202, 0.2841], ["H", "4a", 0.0761, 0.2426, 0.343], ["H", "4a", 0.0952, 0.1892, 0.9683], ["H", "4a", 0.146, 0.0846, 0.783], ["H", "4a", 0.1357, 0.3514, 0.503], ["H", "4a", 0.1747, 0.1274, 0.4866], ["H", "4a", 0.1546, 0.1218, 0.1514], ["H", "4a", 0.2051, 0.3505, 0.0774], ["H", "4a", 0.2308, 0.1811, 0.7129], ["H", "4a", 0.2569, 0.3319, 0.7991], ["H", "4a", 0.3008, 0.2718, 0.5376], ["H", "4a", 0.3411, 0.0158, 0.0514], ["H", "4a", 0.3955, 0.345, 0.5593], ["H", "4a", 0.4816, 0.2581, 0.9609], ["H", "4a", 0.4849, 0.3605, 0.148], ["O", "4a", 0.1274, 0.0303, 0.1769], ["O", "4a", 0.3586, 0.2552, 0.1961], ["O", "4a", 0.3992, 0.4409, 0.3462], ["O", "4a", 0.4172, 0.1418, 0.1696], ["O", "4a", 0.4423, 0.1742, 0.5093], ["N", "4a", 0.1738, 0.1705, 0.1318], ["S", "4a", 0.3536, 0.19, 0.2691]], "relaxed_in": "r²SCAN+rVV10", "starting_structure": "a measured one from the Crystallography Open Database"}, "values": {"r²SCAN_gap_without_the_coupling_eV": 2.94, "r²SCAN_gap_with_the_coupling_eV": 2.94, "valence_top_at": "near k = (0.53, 0.03, −0.04)", "conduction_bottom_at": "near k = (0.44, 0.11, 0.08)", "valence_spin_splitting_meV": 0, "valence_spin_splitting_coefficient_α_eV_Å": "under 0.05", "conduction_spin_splitting_meV": 0}, "ground_state": {"method": "r²SCAN+rVV10", "program": "dft", "energy_above_hull_meV_per_atom": 206, "magnetic_order": "none"}, "notes_on_the_results": {"notes": ["Without the coupling, neither edge is a threefold level that lies clear of the other bands, so no split-off energy is given.", "Spins at the valence edge: the band's two branches lie within 1 meV of each other. Near the zone-boundary point k = (0.5, 0.5, 0) they have no splitting that is linear in k, or one with a coefficient under 0.05 eV Å.", "Spins at the conduction edge: the band's two branches lie within 1 meV of each other. The edge lies 0.141 Å⁻¹ from the zone-boundary point k = (0.5, 0.5, 0), where time reversal makes them meet, and 1.2 meV lower than the band there. That is more than the splitting, so the edge has been moved by something else, and no linear coefficient describes it.", "The remaining notes are on the crystal's structure and ground state.", "Its volume ends 6% smaller than in the measured structure from which it began. The calculation leaves out thermal and zero-point expansion."]}, "run_times": {"this_property": ["r²SCAN single point, 2 runs (72 atoms): 13 s (16 k-points) and 50 s (60 k-points) on 16 vCPUs (Intel Xeon).", "r²SCAN single point with band energies, 3 runs (72 atoms, 16 k-points): from 31 s (bands at 60 k-points) to 52 s (bands at 34 k-points) on 16 vCPUs, summing to 2.2 min.", "r²SCAN+SOC single point with band energies (72 atoms, 16 k-points, with a search for the band edges over many further k-points): 6.9 min on 16 vCPUs (Intel Xeon).", "Together these used 2.7 vCPU-hours."]}}